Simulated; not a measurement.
{"formula": "Ba2Ti6O13", "space_group": "C2/m", "property": "pair of antisites", "of": {"defect": "Ba and Ti on each other's sites", "ends_as": "another defect, in which an exchanged atom lies far from the site that it was given", "charge": 0}, "method": {"name": "r²SCAN+U (U = 1.4 eV on Ti) supercell, relaxed in a fixed cell", "program": "dft", "known_error": "It wasn't checked against measurement; in seven tests a larger cell changed it by up to 0.34 eV, and may change it by more where the two atoms aren't neighbours or leave their sites."}, "notes": ["Two nearby atoms of unlike elements, from among Ba and Ti, were exchanged in an antiferromagnetic supercell of 126 atoms that repeats every 12.0 Å, and all atoms were relaxed in the fixed cell.", "Only the neutral defect was calculated, though in a crystal with a gap a charged one may cost less.", "An element's sites are numbered in the order in which the structure lists them.", "The remaining notes are on the crystal's structure and ground state.", "r²SCAN+U can choose the wrong magnetic order, or give one to a crystal that really has none.", "A U can give moments to a compound with one d electron that really has none, as it does the metal SrVO₃, and VO₂, whose ions really pair."], "caution": "Some of these results are doubtful; see the notes after them.", "values": {"energy_to_exchange_two_nearby_atoms_eV": 4.59}, "structure": {"cell": {"a": 15.175, "b": 3.954, "c": 9.088, "beta": 98.41}, "sites": [["Ba", "4i", 0.4492, 0, 0.2246], ["Ti", "4i", 0.1207, 0, 0.0991], ["Ti", "4i", 0.1689, 0, 0.4435], ["Ti", "4i", 0.2471, 0, 0.7787], ["O", "2a", 0, 0, 0], ["O", "4i", 0.0709, 0, 0.301], ["O", "4i", 0.13, 0, 0.6201], ["O", "4i", 0.1696, 0, 0.9201], ["O", "4i", 0.2358, 0, 0.2461], ["O", "4i", 0.2996, 0, 0.57], ["O", "4i", 0.3754, 0, 0.8896]], "relaxed_in": "r²SCAN+U (U = 1.4 eV on Ti)", "starting_structure": "a calculated one from the Materials Project"}, "ground_state": {"method": "r²SCAN+U", "program": "dft", "energy_above_hull_meV_per_atom": 0, "magnetic_order": "antiferromagnetic"}, "notes_on_the_results": {"notes": ["The cheapest pair is Ba–Ti2 (4.13 Å), whose exchange takes 4.59 eV.", "The exchanged Ti ends 1.1 Å and the exchanged Ba ends 1.1 Å from the site that it was given, so the energy is that of what the swap turns into, and not of a plain pair of antisites. The distances that shorten by 0.4 Å or more, to under 3.6 Å, are 1 O–Ti from 2.73 to 1.66 Å, 1 Ba–Ti from 3.95 to 3.09 Å, 2 O–Ti from 2.76 to 1.98 Å, 1 O–Ti from 2.86 to 2.04 Å, 1 O–Ti from 3.02 to 2.07 Å, 3 Ti–Ti from 3.58 to 3.13 Å and 10 more, which may include new bonds. Besides, 1 Ti, 1 Ba and 1 O move by 1.1 to 2.1 Å.", "The crystal's gap in r²SCAN+U is 0.79 eV, and the swap leaves no level deep in it, and no free electrons or holes.", "With a U, electrons can settle in several states. Those beside the swap weren't fully searched, and no start moved an electron between atoms, so a lower state may have been missed.", "A learned potential (PET-OMat) gave DFT its first guesses. It also pushed the atoms around this pair to look for other minima, and the lowest that it reached in that way led DFT to a higher form. Also relaxed: Ba–Ti2 (4.22 Å) from a pushed guess, 0.12 eV higher; Ba–Ti2 (4.13 Å) from a pushed guess, 0.24 eV higher; Ba–Ti2 (4.22 Å) from its first guess, 0.33 eV higher; Ba–Ti3 (3.57 Å), 0.76 eV higher. Further pairs were relaxed only with that potential, which puts Ba–Ti1 (3.57 Å) and Ba–Ti1 (3.58 Å) higher, though it can misrank them."]}, "run_times": {"this_property": ["The learned potential PET-OMat, relaxations of a supercell with an antisite pair (126 atoms, 5 defect positions): 2.2 min on 16 vCPUs (AMD EPYC).", "r²SCAN+U relaxation in a fixed cell, 7 runs (126 atoms, 8 k-points, spin-polarised): from 4.3 min (6 steps) to 16 min (23 steps) on 16 vCPUs (AMD EPYC), summing to 65 min.", "r²SCAN+U single point, 15 runs (spin-polarised): from 18 s (42 atoms, 24 k-points) to 8.3 min (126 atoms, 3×3×3 k-mesh) on 16 vCPUs (AMD EPYC), summing to 58 min.", "Together these used 33 vCPU-hours.", "Its runs, timed or not, include those on the perfect crystal."]}}